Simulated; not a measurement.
{"formula": "Zn3CoFe8O16", "space_group": "P-4m2", "property": "band gap", "method": {"name": "HSE06, without phonons or spin–orbit coupling", "program": "dft", "known_error": "In our tests on 44 magnetic insulators of 3d metals, HSE06 missed the measured gap, mostly an edge of absorption, by 0.7 eV on average, and was usually too wide."}, "notes": ["The remaining notes are on the crystal's structure and ground state.", "r²SCAN+U can choose the wrong magnetic order, or give one to a crystal that really has none."], "structure": {"cell": {"a": 5.973, "c": 8.458}, "sites": [["Zn", "1a", 0, 0, 0], ["Zn", "2g", 0, 0.5, 0.2492], ["Co", "1c", 0.5, 0.5, 0.5], ["Fe", "4j", 0.2502, 0, 0.375], ["Fe", "4k", 0.2499, 0.5, 0.8746], ["O", "4j", 0.2309, 0, 0.6152], ["O", "4j", 0.2695, 0, 0.1349], ["O", "4k", 0.2305, 0.5, 0.6349], ["O", "4k", 0.27, 0.5, 0.1142]], "relaxed_in": "r²SCAN+U (U = 2.3 eV on Co and 2.5 eV on Fe)", "starting_structure": "a calculated one from the Materials Project"}, "values": {"band_gap_eV": 2.07, "gap_type": null, "least_direct_gap_eV": null, "sizes_of_the_largest_moments_within_atomic_spheres_μB": {"Fe": 4.06, "Co": 2.46, "O": 0.3}}, "ground_state": {"method": "r²SCAN+U", "program": "dft", "energy_above_hull_meV_per_atom": 3, "band_gap_eV": 1.28, "magnetic_order": "antiferromagnetic"}, "notes_on_the_results": {"notes": ["Whether the gap is direct is left open, since the calculated cell, of 56 atoms, is nearly 4 copies of a smaller one, whose bands it folds together."]}, "run_times": {"this_property": ["HSE06 single point with band energies (56 atoms, 9 k-points, bands at 6 k-points, spin-polarised): 2.2 min on 32 vCPUs (AMD EPYC)."]}}